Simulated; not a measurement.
{"formula": "Pt4SeS3", "space_group": "P-4m2", "property": "band gap's change with temperature", "method": {"name": "the non-adiabatic theory of Allen, Heine and Cardona, with r²SCAN's electrons and harmonic phonons from displaced atoms in a supercell, and a learned potential's thermal expansion", "program": "VASP 6.6.1, with our DFT code for the Born charges, the electronic permittivity and the expansion's effect on the gap; UPET 0.3.1 for the learned potentials; phonopy 4.13.0 to test the phonons; and our own scripts for the force constants, the longest polar waves, Fröhlich's estimate and the expansion", "known_error": "In our tests on tetrahedral group IV, III–V and II–VI semiconductors, 12 slopes near 300 K were typically 12% off measurement, mostly too gentle, and 15 zero-point shifts 40% off (most against the values in Miglio et al., arXiv:2011.12765), mostly too large in size, but other crystals may err far more: in LiH the method missed nearly all of the gap's measured fall from 0 to 300 K."}, "notes": ["Each shift, and each change of the cell, is from the static crystal, whose atoms are at rest. A band edge's shift is positive upward in energy. The edges' wave vectors are the ground state's, and a real or warm crystal may order its valleys otherwise. Excitons, spin–orbit coupling and the phonons' anharmonicity are left out.", "The thermal expansion is by the quasi-harmonic approximation to first order, in the learned potential PET-OMAD, on a structure that the potential relaxed and DFT didn't. Its strains are put on the cell that is given, and DFT gives their effect on the gap.", "Such potentials' expansions are typically 10 to 20% off measurement, and sometimes far more, and they often err on which axis expands more.", "The phonons were calculated in one supercell, of 64 atoms and with one wave vector for its electrons, and interpolated to a mesh of 28×28×8, with a correction for longer polar waves.", "With Pt, spin–orbit coupling can change an edge and its shift.", "Fröhlich's binding, αħω, is what the field of the polar phonons alone would give a carrier at its band edge, and is only for comparison. Its mass is the square of the mean of √m over directions and over the edge's bands, a polar phonon's energy from the edge.", "The gap at 300 K is the ground state's gap without spin–orbit coupling plus the shift, so it has that gap's error."], "values": {"slope_at_300_K_meV_per_K": -0.24, "zero_point_shift_meV": -41, "shift_at_300_K_meV": -92, "change_from_0_to_300_K_meV": -51, "band_gap_at_300_K_in_r²SCAN_eV": 0.53, "by_vibrations_at_a_fixed_lattice": {"slope_at_300_K_meV_per_K": -0.19, "zero_point_shift_meV": -25, "shift_at_300_K_meV": -68}, "by_thermal_expansion": {"slope_at_300_K_meV_per_K": -0.05, "zero_point_shift_meV": -16, "shift_at_300_K_meV": -24}, "valence_edge_at_a_fixed_lattice": {"at": "M", "slope_at_300_K_meV_per_K": 0.04, "zero_point_shift_meV": 8, "shift_at_300_K_meV": 17}, "conduction_edge_at_a_fixed_lattice": {"at": "M", "slope_at_300_K_meV_per_K": -0.15, "zero_point_shift_meV": -18, "shift_at_300_K_meV": -51}, "frohlich_coupling": {"hole": 0.21, "electron": 0.21}, "frohlich_binding_meV": {"hole": 3, "electron": 3}, "frohlich_mass_m_e": {"hole": 1.2, "electron": 0.97}, "mean_electronic_permittivity": 13.2, "mean_static_permittivity": 14.3, "mean_polar_phonon_meV": 14, "mean_phonon_meV": 28, "rms_displacement_along_one_axis_pm": {"S": {"0 K": 4.2, "300 K": 7.4}, "Se": {"0 K": 3.4, "300 K": 7.3}, "Pt": {"0 K": 3.0, "300 K": 7.6}}, "volume_change_in_a_learned_potential_percent": {"0 K": 0.39, "300 K": 0.56}, "axes_change_at_300_K_in_a_learned_potential_percent": {"a": 0.18, "c": 0.19}}, "structure": {"cell": {"a": 3.536, "c": 12.395}, "sites": [["Pt", "2g", 0, 0.5, 0.1331], ["Pt", "2g", 0, 0.5, 0.6221], ["Se", "1a", 0, 0, 0], ["S", "1d", 0, 0, 0.5], ["S", "2e", 0, 0, 0.2556]], "relaxed_in": "r²SCAN", "starting_structure": "a calculated one from the Materials Project"}, "ground_state": {"method": "r²SCAN", "program": "our DFT code", "energy_above_hull_meV_per_atom": 14, "band_gap_eV": 0.62, "band_gap_with_spin_orbit_eV": 0.53, "magnetic_order": "none"}, "notes_on_the_results": {"notes": ["A second learned potential, PET-MAD, gives its own expansion, likewise of a structure that it relaxed, which moves the gap by −11 meV at 0 K and −13 meV at 300 K, with a slope of −0.025 meV/K.", "Halving that mesh moves the shifts at 0 and 300 K by 1 and 1 meV, and the slope by 0.01 meV/K.", "In VASP's runs for the vibrations, the gap between the wave vectors of the ground state's edges is 0.53 eV before any shift.", "The remaining notes are on the crystal's structure and ground state.", "At its size, the gap in r²SCAN is typically 20 to 40% too narrow, by our tests, and can be under half the real one."]}, "run_times": {"this_property": ["Our DFT code, r²SCAN DFPT permittivity and Born charges with their ground state (8 atoms, 256 k-points, 1,280-point k-mesh for the density and further k-points of its own for the field's response): 47 s on 16 vCPUs (AMD EPYC).", "The learned potential PET-OMAD, relaxation, and quasi-harmonic phonons in supercells (8-atom unit cell): 2.2 min on 4 vCPUs (AMD EPYC).", "Our DFT code, r²SCAN single point, 7 runs (8 atoms, 256 k-points): 13 to 15 s each on 4 vCPUs, summing to 99 s.", "Our DFT code, r²SCAN single point with band energies, 10 runs (8 atoms, 144 k-points): from 10 s (bands at 10 k-points) to 13 s (bands at 24 k-points) on 4 vCPUs, summing to 2.0 min.", "The learned potential PET-MAD, relaxation, and quasi-harmonic phonons in supercells (8-atom unit cell): 2.1 min on 4 vCPUs (Intel Xeon)."]}}